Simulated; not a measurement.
{"formula": "Ti2O(PO4)2·2H2O", "space_group": "P-1", "property": "band gap under pressure", "method": {"name": "r²SCAN, from cells of slightly less and more volume with the shape and atoms relaxed, at 0 K", "program": "dft", "known_error": "In our tests of r²SCAN on nine mostly stiff crystals without moments, the gap's dE/d ln V was on average 1.0 eV from the measured one and its dE/dP 7 meV per GPa, though a soft crystal's error per GPa can be many times that."}, "notes": ["The remaining notes are on the crystal's structure and ground state.", "In a wide-gap oxide of Ti, V, Nb, Ta, Mo or W, the gap in r²SCAN is typically 0 to 15% below the measured edge of absorption, by our tests."], "caution": "Some of these results are doubtful; see the notes after them.", "structure": {"cell": {"a": 5.166, "b": 8.725, "c": 9.787, "alpha": 73.41, "beta": 85.64, "gamma": 85.23}, "sites": [["Ti", "2i", 0.0541, 0.3721, 0.3058], ["Ti", "2i", 0.2658, 0.7629, 0.1608], ["H", "2i", 0.1462, 0.852, 0.4621], ["H", "2i", 0.2323, 0.6611, 0.9019], ["H", "2i", 0.4174, 0.5481, 0.8246], ["H", "2i", 0.3731, 0.7898, 0.5605], ["P", "2i", 0.2197, 0.172, 0.068], ["P", "2i", 0.2489, 0.3172, 0.6206], ["O", "2i", 0.0414, 0.7777, 1.0017], ["O", "2i", 0.031, 0.2176, 0.7083], ["O", "2i", 0.2031, 0.225, 0.206], ["O", "2i", 0.1883, 0.8224, 0.5616], ["O", "2i", 0.1912, 0.4952, 0.611], ["O", "2i", 0.2416, 0.5354, 0.2131], ["O", "2i", 0.2446, 0.6012, 0.8308], ["O", "2i", 0.2685, 0.2954, 0.4686], ["O", "2i", 0.2763, 0.9918, 0.1049], ["O", "2i", 0.4388, 0.2583, 0.9686], ["O", "2i", 0.4901, 0.7442, 0.3151]], "relaxed_in": "r²SCAN", "starting_structure": "a measured one from the Crystallography Open Database"}, "values": {"gap_slope_with_pressure_meV_per_GPa": null, "gap_slope_with_log_volume_eV": null, "least_direct_gap_slope_with_log_volume_eV": null, "hydrostatic_bulk_modulus_GPa": null}, "ground_state": {"method": "r²SCAN", "program": "dft", "energy_above_hull_meV_per_atom": 0, "band_gap_eV": 3.23, "magnetic_order": "none"}, "notes_on_the_results": {"notes": ["Under pressure the structure rearranges, with atoms moving by up to 0.14 Å, so the numbers that follow may be far off, and don't count as results. With 2% less and more volume (steps of 0.02 in ln V), and the shape and atoms relaxed, the pressure changes by +0.70 and −0.88 GPa, which is a bulk modulus of 39.4 GPa. Each 1% of volume changes a by 0.15%, b by 0.72% and c by −0.05%, and the angles too. The r²SCAN gap changes by +36 meV when squeezed and by −46 meV when stretched, so dE/d ln V is −2.06 eV and dE/dP is 52.4 meV per GPa. The gap stays direct, so the least direct gap has nearly the same slope."]}, "run_times": {"this_property": ["r²SCAN relaxation in a fixed cell, 11 runs (38 atoms, 105 k-points): from 43 s (7 steps) to 80 s (9 steps) on 16 vCPUs (AMD EPYC), summing to 12 min.", "r²SCAN single point with band energies, 3 runs (38 atoms, 24 k-points): from 12 s (bands at 77 k-points) to 14 s (bands at 78 k-points) on 16 vCPUs (AMD EPYC), summing to 38 s.", "Together these used 3.3 vCPU-hours."]}}